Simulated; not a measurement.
{"formula": "AcScO2Se", "space_group": "P4mm", "property": "relaxed structure and formation energy", "method": {"name": "r²SCAN", "program": "dft", "known_error": "On oxides and halides in our tests, it missed measured formation enthalpies by 0.07 eV per atom and volumes by 1% on average."}, "notes": ["A learned potential took the relaxation's first steps, and DFT finished it. No distortion of lower symmetry was looked for, except any that an order of spins or orbitals brings, so the crystal may be unstable against one.", "The values with spin–orbit coupling rest on a further run, with no atom moved. All the others leave it out.", "The hull is built from a list of measured and predicted phases of these elements, in the same method. Most of those were relaxed by a learned potential and then loosely by DFT, which in a few left the potential's cell as it was.", "In our tests the cohesive energies of 22 transition metals missed by 0.4 eV per atom on average, and a compound carries its elements' errors in proportion.", "Our list of phases has no other structure of this formula, so none was compared.", "Actinium has no stable isotope, so this crystal is radioactive.", "The gap in r²SCAN is typically 20 to 30% too narrow, by our tests.", "With spin–orbit coupling a gap in r²SCAN is usually too narrow, so it needn't be nearer the real one than the gap without."], "values": {"formation_energy_eV_per_atom": -3.295, "energy_above_hull_meV_per_atom": 75, "cohesive_energy_eV_per_atom": 6.45, "band_gap_eV": 2.98, "gap_is_direct": false, "least_direct_gap_eV": 3.64, "density_g_per_cm3": 6.22, "volume_Å3_per_atom": 20.46, "magnetic_order": "none", "formation_energy_with_spin_orbit_eV_per_atom": -3.293, "band_gap_with_spin_orbit_eV": 2.77, "least_direct_gap_with_spin_orbit_eV": 3.43, "dimensions_of_bonding": 3, "is_polar": true, "nearest_neighbours_Å": {"Sc–O": 2.12, "Ac–O": 2.51, "Sc–Se": 2.62}, "neighbours": {"Sc": "4 O at 2.12 Å and 1 Se at 2.62 Å [ScO₄Se square pyramid]", "Ac": "4 O at 2.51 Å and 4 Se at 3.24 Å", "O": "2 Sc at 2.12 Å (147° apart) and 2 Ac at 2.51 Å", "Se": "1 Sc at 2.62 Å and 4 Ac at 3.24 Å"}, "shortest_distances_of_other_pairs_Å": {"Sc–Ac": 3.55}, "lowest_mixture_of_other_formulas": [{"formula": "Sc2O3", "space_group": "Ia-3", "share_of_atoms": 0.5, "formation_energy_eV_per_atom": -3.857, "structure_is_from": "the Materials Project"}, {"formula": "Ac2OSe2", "space_group": "P2_1/c", "share_of_atoms": 0.5, "formation_energy_eV_per_atom": -2.883, "structure_is_by_analogy": true}], "energy_above_that_mixture_meV_per_atom": 75}, "structure": {"cell": {"a": 4.073, "c": 6.166}, "sites": [["Sc", "1a", 0, 0, 0], ["Ac", "1b", 0.5, 0.5, 0.3365], ["O", "2c", 0.5, 0, 0.0978], ["Se", "1a", 0, 0, 0.5756]], "relaxed_in": "r²SCAN", "before_relaxation": {"source": "a calculated one from the Alexandria database", "space_group": "P4mm", "cell": {"a": 4.09, "c": 6.197}, "sites": [["Sc", "1a", 0, 0, 0], ["Ac", "1b", 0.5, 0.5, 0.3362], ["O", "2c", 0.5, 0, 0.0988], ["Se", "1a", 0, 0, 0.5751]]}}, "notes_on_the_results": {"notes": ["Through its 4 O and 1 Se, Sc shares edges with 4 Ac, and corners with 4 Sc (Sc–O–Sc 147°) and 4 Ac. Through its 4 O and 4 Se, Ac shares faces with 4 Ac, edges with 4 Sc, and corners with 4 Sc and 4 Ac.", "The formation energy is relative to hcp Sc (ferromagnetic in r²SCAN, unlike the real metal; the moments lower that metal by about 40 meV per Sc atom), fcc Ac, O₂ molecules and trigonal Se.", "No moments survive from a start with parallel spins.", "The band gap is indirect, from Z to M. The least direct gap lies at Z."]}, "run_times": {"relaxation_and_ground_state": ["The learned potential PET-MAD, first guess at the structure, which DFT may not use (5 atoms): 11 s on 4 vCPUs (AMD EPYC).", "r²SCAN single point, 3 runs (5 atoms): from 5 s (64 k-points) to 28 s (96 k-points, spin-polarised) on 4 vCPUs (Intel Xeon), summing to 52 s.", "r²SCAN relaxation (5 atoms, 96 k-points, 5 steps): 36 s on 4 vCPUs (Intel Xeon).", "r²SCAN single point with band energies, 3 runs (5 atoms, 96 k-points): from 7 s (bands at 7 k-points) to 14 s (bands at 79 k-points) on 4 vCPUs (Intel Xeon), summing to 29 s.", "r²SCAN+SOC single point with band energies (5 atoms, 64 k-points, bands at 10 k-points): 26 s on 4 vCPUs (Intel Xeon).", "r²SCAN+SOC single point with band energies (5 atoms, 64 k-points, with a search for the band edges over many further k-points): 35 s on 16 vCPUs (Intel Xeon).", "Together these used 20 vCPU-minutes."]}}